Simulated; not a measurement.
{"series": "Splitting the dimer of M(vinyl)4, in the gas", "what_changes": "the central atom, M", "about": "These values are gathered from the members' own records, and the series may have further members that aren't given here. A pair of members is compared in the methods that have both. The methods disagree on it if two put it in opposite orders, each by more than any stated margin, and it's otherwise too close to tell if one is within that margin. Signs are counted likewise. A percentage is null where the mean size is within the margin. Agreement between methods doesn't show that they're right.", "quantities": [{"quantity": "the reaction's enthalpy at 298 K, in kJ/mol", "methods_and_checks": ["Single points, in Gaussian bases, on PBE0-D3(BJ) structures, with shared vibrational and spin–orbit terms. CCSD(T) is in a triple-zeta basis, with MP2's correction to quadruple zeta. A member may never have been made. The check that follows covers only the members that are marked as within it. On 20 measured enthalpies of splitting dimers (halides of Li, Na, K, Al, Ga, In, Sn and Fe, and Al2Me6), ωB97M-V is off by a mean of 5 kJ/mol (3.1%), and passes the marks that were set beforehand."], "members": [{"member": "Ti(vinyl)4", "note": "The dimer is bridged by 3 vinyl.", "ωB97M-V": 33.4, "PBE0-D3(BJ)": 41.0, "r²SCAN-D4": 30.1, "ωB97M(2)": 63.0}, {"member": "Zr(vinyl)4", "note": "The dimer is bridged by 3 vinyl.", "ωB97M-V": 81.2, "PBE0-D3(BJ)": 78.7, "r²SCAN-D4": 63.7, "ωB97M(2)": 90.4}, {"member": "Hf(vinyl)4", "note": "The dimer is bridged by 3 vinyl.", "ωB97M-V": 64.0, "PBE0-D3(BJ)": 64.1, "r²SCAN-D4": 49.0, "ωB97M(2)": 74.3}, {"member": "V(vinyl)4", "note": "The dimer is bridged by 2 vinyl. In ωB97M-V the broken-symmetry singlet (a mixture of spins, with ⟨S²⟩ = 1.03 in ωB97M-V) of [V(vinyl)4]2 is only 1 kJ/mol higher, which is too little to be sure of its spin. Its own record has more doubts.", "ωB97M-V": 18.0, "PBE0-D3(BJ)": 38.9, "r²SCAN-D4": 58.4, "ωB97M(2)": 78.6}], "agreement": {"margin": 4.0, "all methods": {"on_each_member's_sign": {"agree": 4, "disagree": 0}, "on_each_pair's_order": {"agree": 4, "disagree": 2}}, "PBE0-D3(BJ) against ωB97M-V": {"on_each_member's_sign": {"agree": 4, "disagree": 0}, "on_each_pair's_order": {"agree": 5, "disagree": 0, "too_close_to_tell": 1}, "mean_difference": 6.52, "mean_absolute_difference_as_percent_of_the_mean_size": 15.8, "mean_absolute_difference_in_changes_between_members_as_percent_of_their_mean_size": 35.3}, "r²SCAN-D4 against ωB97M-V": {"on_each_member's_sign": {"agree": 4, "disagree": 0}, "on_each_pair's_order": {"agree": 4, "disagree": 2}, "mean_difference": 1.15, "mean_absolute_difference_as_percent_of_the_mean_size": 38.8, "mean_absolute_difference_in_changes_between_members_as_percent_of_their_mean_size": 84.2}, "ωB97M(2) against ωB97M-V": {"on_each_member's_sign": {"agree": 4, "disagree": 0}, "on_each_pair's_order": {"agree": 4, "disagree": 2}, "mean_difference": 27.4, "mean_absolute_difference_as_percent_of_the_mean_size": 55.8, "mean_absolute_difference_in_changes_between_members_as_percent_of_their_mean_size": 78.8}}}]}